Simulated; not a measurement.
{"formula": "SnS", "space_group": "Pnma", "property": "lattice thermal conductivity", "of": {"temperature_K": 300}, "method": {"name": "the phonons' Boltzmann equation with three-phonon, four-phonon and isotope scattering, and wave-like tunnelling between branches, on forces from r²SCAN+rVV10", "program": "The DFT code, phono3py 4.13 and FourPhonon 1.3, with our own scripts for the force constants", "known_error": "In our test of r²SCAN+rVV10 near 300 K on 14 crystals of layers or chains, and none of molecules, it was typically a factor of 1.4 from the measured value, and mostly too high."}, "notes": ["The conductivity is a mean over directions, for the perfect lattice as it is at 0 K, whether or not that survives to this temperature.", "The force constants were fitted to the forces in 140 randomly displaced supercells, with Born charges found by perturbation theory with r²SCAN.", "Across weak bonds the value is the least sure: in three layered crystals, other random supercells moved it by 11 to 24%, and the ratio of the best direction to the worst by up to 37%.", "The strongest bonds set the cubic forces' share, which says little of a loosely held atom.", "The carriers' medians are weighted by the heat that each mode carries, and that of the free path needn't be the product of the other two. These medians follow whichever modes still carry the heat, so more scattering can raise them.", "The carriers' speed along a direction is only its part that way, and the figures that name no direction are of the mean.", "Branches are counted from the lowest at each wavevector.", "The phonons' mesh has 1,275 wavevectors, and a listed mode's share of the heat is that of all its equivalent wavevectors together. The modes nearest Γ also stand for the longer waves that the mesh misses, so their shares, and those of the lowest frequencies, depend on the mesh.", "Tunnelling between branches is in the conductivity, and is left out of the shares of the heat and of the medians. Tunnelling isn't calculated again for any figure in grains, with one isotope or without four-phonon scattering.", "The grains' walls are taken to scatter every phonon.", "Wavevectors q are in the reciprocal axes of the conventional cell.", "The values leave out spin–orbit coupling."], "caution": "The crystal's structure or ground state is in some doubt; see the notes after the results.", "structure": {"cell": {"a": 11.177, "b": 3.956, "c": 4.444}, "sites": [["Sn", "4c", 0.1186, 0.25, 0.1289], ["S", "4c", 0.3501, 0.25, 0.0154]], "relaxed_in": "r²SCAN+rVV10", "starting_structure": "a measured one from the Crystallography Open Database"}, "values": {"conductivity_W_per_m_K": 2.5, "conductivity_by_axis_W_per_m_K": {"a": 1.4, "b": 4.2, "c": 1.8}, "isotopically_pure_conductivity_W_per_m_K": 2.5, "conductivity_in_100_nm_grains_W_per_m_K": 1.9, "lattice_thermal_diffusivity_mm2_per_s": 1.5, "isochoric_heat_capacity_MJ_per_m3_K": 1.6, "heat_carriers": {"median_free_path_nm": 13, "median_speed_km_per_s": 1.6, "median_lifetime_ps": 8.2, "percent_of_heat_capacity_that_carries_half_the_heat": 2.8}, "heat_carriers_along_the_best_direction": {"median_speed_km_per_s": 1.5, "median_lifetime_ps": 7.7, "percent_of_heat_capacity_that_carries_half_the_heat": 2.4}, "heat_carriers_along_the_worst_direction": {"median_speed_km_per_s": 1.2, "median_lifetime_ps": 11, "percent_of_heat_capacity_that_carries_half_the_heat": 0.65}, "frequency_below_which_heat_is_carried_cm-1": {"50%": 46, "90%": 107}, "percent_of_heat_by_frequency_cm-1": {"0 to 25": 25, "25 to 50": 29, "50 to 75": 21, "75 to 100": 13, "100 to 125": 4, "125 to 150": 0, "150 to 175": 0, "175 to 200": 3, "200 to 225": 3, "over 225": 3}, "percent_of_heat_by_branch": {"1": 20, "2": 16, "3": 17, "4": 4, "5": 8, "6": 7, "7 to 24": 28}, "modes_that_carry_the_most_heat": [{"branch": 3, "at": "q = (0, 1/17, 0)", "equivalent_wavevectors": 2, "frequency_cm-1": 20, "speed_km_per_s": 4.0, "lifetime_ps": 73, "percent_of_heat": 2.9}, {"branch": 3, "at": "q = (0, 1/17, 1/15)", "equivalent_wavevectors": 4, "frequency_cm-1": 29, "speed_km_per_s": 3.9, "lifetime_ps": 28, "percent_of_heat": 1.9}, {"branch": 3, "at": "q = (0, 0, 1/15)", "equivalent_wavevectors": 2, "frequency_cm-1": 14, "speed_km_per_s": 2.7, "lifetime_ps": 99, "percent_of_heat": 1.7}, {"branch": 2, "at": "q = (0, 1/17, 0)", "equivalent_wavevectors": 2, "frequency_cm-1": 13, "speed_km_per_s": 2.5, "lifetime_ps": 110, "percent_of_heat": 1.7}, {"branch": 3, "at": "q = (1/5, 1/17, 1/15)", "equivalent_wavevectors": 8, "frequency_cm-1": 34, "speed_km_per_s": 3.5, "lifetime_ps": 16, "percent_of_heat": 1.6}, {"branch": 2, "at": "q = (0, 0, 1/15)", "equivalent_wavevectors": 2, "frequency_cm-1": 13, "speed_km_per_s": 2.5, "lifetime_ps": 83, "percent_of_heat": 1.3}, {"branch": 1, "at": "q = (1/5, 1/17, 1/15)", "equivalent_wavevectors": 8, "frequency_cm-1": 15, "speed_km_per_s": 2.0, "lifetime_ps": 35, "percent_of_heat": 1.2}, {"branch": 3, "at": "q = (1/5, 1/17, 0)", "equivalent_wavevectors": 4, "frequency_cm-1": 28, "speed_km_per_s": 3.5, "lifetime_ps": 19, "percent_of_heat": 1.1}], "heat_capacity_weighted_anharmonic_linewidth_percent_of_frequency": 2.2, "cubic_forces_at_classical_thermal_displacements_percent_of_harmonic": 21, "four_phonon_percent_of_heat_carrying_phonons_scattering": 10, "tunnelling_percent_of_conductivity": 5}, "measured": ["The measured thermal conductivity of the lattice is 2.42 W/(m K), a mean over the three axes, at 300 K, by the light flash method, on single crystals (Lanigan-Atkins et al., Nature Communications, 2020).", "Defects scatter too, so a real sample's value tends to lie below a perfect crystal's.", "Measured: thermal conductivity 1.918 W/(m K) (polycrystal, 99% dense, 323 K, total conductivity from thermal diffusivity).", "Measured: thermal conductivity 2.42 W/(m K) (single crystal, 300 K, light flash and DSC).", "Measured: thermal conductivity 1.23 W/(m K) (polycrystal, 295 K, less the electrons' part, laser flash).", "Measured: thermal conductivity 3.03 W/(m K) (single crystal, 298 K, lattice part, before Se alloying)."], "ground_state": {"method": "r²SCAN+rVV10", "program": "dft", "energy_above_hull_meV_per_atom": 0, "magnetic_order": "none"}, "notes_on_the_results": {"notes": ["The conductivity would be 13% higher without four-phonon scattering, and 4% lower in the relaxation-time approximation.", "Our own correction for the longest sound waves, which phono3py's mesh samples poorly, gives 9% of the conductivity.", "A separate calculation of its harmonic spectrum, by frozen waves, found no imaginary mode at its own wavevectors.", "The remaining notes are on the crystal's structure and ground state.", "At its size, the gap in r²SCAN+rVV10 is typically 20 to 40% too narrow, by our tests, and can be under half the real one."]}, "run_times": {"this_property": ["Drawing of randomly displaced supercells: 1 s on 4 vCPUs (Intel Xeon).", "r²SCAN+rVV10 single point, 116 runs: from 11 s (24 atoms, 16 k-points) to 55 s (40 atoms, 10 k-points) on 16 vCPUs, summing to 62 min.", "r²SCAN+rVV10 single point, 28 runs (24 atoms, 12 k-points): 43 to 64 s each on 4 vCPUs, summing to 24 min.", "r²SCAN DFPT permittivity and Born charges with their ground state (8 atoms, 120 k-points, 1,024-point k-mesh for the field's response in a reduced basis): 3.4 min on 16 vCPUs (AMD EPYC).", "phono3py and FourPhonon, phonon Boltzmann transport with three-phonon scattering and randomly sampled four-phonon processes, after a fit of force constants to given forces (8 atoms, 1,275 three-phonon q-points): 2.7 min on 16 vCPUs (Intel Xeon).", "Together these used 20 vCPU-hours."]}}